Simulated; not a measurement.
{"formula": "Sr2SnSe3", "space_group": "Immm", "property": "phonon spectrum", "method": {"name": "harmonic phonons by finite displacements in r²SCAN+rVV10", "program": "Our DFT code for the forces and phonopy 4.13 for the interpolation, with our own scripts for the force constants and sums", "known_error": "In our tests of r²SCAN, 11 of 136 crystals with a measured structure had an imaginary mode, and in 7 crystals whose lowest mode was at 20i to 73i cm⁻¹, VASP's lay within 9 cm⁻¹ of it."}, "notes": ["The force constants are from frozen waves at 5 distinct wavevectors, on a superlattice that is at least 8 Å across.", "The LO–TO splitting is from Born charges and ε∞ found by perturbation theory in our DFT code with r²SCAN.", "The optical frequencies at Γ are without the shift of the longitudinal modes.", "The zone's boundary is listed only where a wave doubles the cell.", "The dispersion's lines are in the reciprocal axes of the conventional cell, and run from Γ up to the wave that doubles the primitive cell. A point with * is interpolated, which is least sure for the lowest branches, and can make a real mode imaginary. At ζ = 0 the longitudinal modes have their shift for that direction. On a superlattice under 10 Å across, a low mode with * can be off by half or more, as one was in our test of HfVGe.", "A negative frequency is an imaginary one.", "Wavevectors q are in the reciprocal axes of the conventional cell.", "The values leave out spin–orbit coupling.", "The remaining notes are on the crystal's structure and ground state.", "The gap in r²SCAN+rVV10 is typically 20 to 30% too narrow, by our tests."], "caution": "Some of these results are doubtful; see the notes after them.", "values": {"has_imaginary_modes": true, "most_imaginary_frequency_cm-1": -77, "most_imaginary_at": "Γ", "highest_frequency_cm-1": 199, "optical_frequencies_at_gamma_cm-1": [-77, 25, 74, 87, 95, 100, 100, 117, 124, 128, 147, 148, 155, 159, 164], "highest_longitudinal_frequency_at_gamma_cm-1": 199, "frequencies_at_zone_boundary_cm-1": {"q = (1/2, 0, 1/2)": [-76, 13, 56, 60, 64, 66, 86, 92, 98, 106, 114, 125, 136, 150, 154, 160, 161, 162], "q = (0, 0, 1)": [-76, 14, 44, 48, 60, 61, 80, 89, 93, 98, 102, 127, 127, 151, 157, 165, 180, 180], "q = (1/2, 1/2, 0)": [29, 76, 80, 85, 88, 93, 97, 105, 117, 118, 127, 130, 131, 142, 144, 158, 159, 161], "q = (0, 1/2, 1/2)": [34, 60, 62, 64, 67, 83, 96, 106, 118, 118, 125, 126, 137, 146, 149, 159, 165, 174]}, "dispersion_cm-1": {"(ζ, 0, 0)": {"ζ = 0": [-77, 0, 0, 0, 68, 74, 87, 95, 100, 117, 118, 124, 128, 147, 155, 159, 164, 197], "ζ = 1/4*": [-77, 36, 36, 69, 71, 80, 86, 91, 95, 99, 110, 119, 124, 148, 156, 159, 163, 188], "ζ = 1/2*": [-76, 20, 57, 63, 67, 71, 73, 92, 101, 106, 116, 119, 133, 151, 157, 160, 161, 162], "ζ = 3/4*": [-76, 49, 50, 57, 58, 65, 82, 86, 97, 102, 126, 127, 141, 149, 156, 157, 158, 163], "ζ = 1": [-76, 14, 44, 48, 60, 61, 80, 89, 93, 98, 102, 127, 127, 151, 157, 165, 180, 180]}, "(0, ζ, 0)": {"ζ = 0": [0, 0, 0, 25, 74, 81, 87, 95, 100, 100, 117, 124, 128, 147, 148, 155, 164, 187], "ζ = 1/4*": [23, 24, 30, 62, 85, 85, 93, 97, 100, 114, 125, 126, 128, 148, 151, 157, 161, 180], "ζ = 1/2*": [32, 43, 44, 77, 87, 88, 99, 103, 113, 119, 125, 128, 134, 144, 148, 157, 166, 177], "ζ = 3/4*": [24, 38, 56, 56, 70, 73, 82, 99, 100, 105, 119, 122, 127, 146, 149, 150, 181, 185], "ζ = 1": [-76, 14, 44, 48, 60, 61, 80, 89, 93, 98, 102, 127, 127, 151, 157, 165, 180, 180]}, "(0, 0, ζ)": {"ζ = 0": [-77, 0, 0, 0, 25, 74, 87, 95, 100, 112, 124, 128, 136, 147, 148, 159, 164, 199], "ζ = 1/4*": [-77, 12, 16, 26, 30, 71, 85, 88, 99, 109, 125, 128, 141, 146, 149, 159, 164, 198], "ζ = 1/2*": [-77, 18, 24, 49, 51, 64, 73, 81, 91, 117, 119, 124, 137, 150, 156, 158, 164, 194], "ζ = 3/4*": [-76, 16, 35, 56, 64, 66, 69, 74, 92, 106, 113, 125, 130, 151, 158, 165, 169, 188], "ζ = 1": [-76, 14, 44, 48, 60, 61, 80, 89, 93, 98, 102, 127, 127, 151, 157, 165, 180, 180]}}, "density_of_states": {"bin_width_cm-1": 10, "percent_of_modes": [0, 0, 2, 3, 3, 4, 7, 8, 8, 7, 7, 8, 9, 5, 7, 11, 6, 2, 1, 0], "percent_imaginary": 2.5}, "mean_frequency_cm-1": null, "zero_point_energy_meV_per_atom": null, "vibrational_entropy_J_per_K_mol_atoms": null, "isochoric_heat_capacity_J_per_K_mol_atoms": null}, "structure": {"cell": {"a": 4.367, "b": 6.161, "c": 13.13}, "sites": [["Sr", "4i", 0, 0, 0.3341], ["Sn", "2a", 0, 0, 0], ["Se", "2d", 0.5, 0, 0.5], ["Se", "4j", 0.5, 0, 0.1638]], "relaxed_in": "r²SCAN+rVV10", "starting_structure": "a calculated one from the Alexandria database"}, "ground_state": {"method": "r²SCAN+rVV10", "program": "our DFT code", "energy_above_hull_meV_per_atom": 38, "magnetic_order": "none"}, "repeats": [{"of": "harmonic phonons", "report": ["Where the record gives no value, any figure that this repeat has for it isn't a value either.", "VASP repeated the harmonic phonons with r²SCAN+rVV10, on our DFT code's structure, at all its wavevectors. The Born charges and ε∞ are our DFT code's.", "Stability of the harmonic phonons in r²SCAN+rVV10: there are imaginary modes at 3 of the 5 wavevectors that were calculated. The lowest mode is 75i cm⁻¹ at Γ. It has 66% of its kinetic energy on Se and 34% on Sn, and moves the atoms mostly along b. Se moves furthest. So the crystal would distort at 0 K, unless zero-point motion prevents it. Heat can make such a structure stable, which harmonic phonons can't show.", "At Γ the optical modes are at 75i, 28, 74, 87, 95, 100, 101, 117, 125, 128, 147, 148, 155, 159 and 164 cm⁻¹. That is without the field of a longitudinal wave, with which the highest is 199 cm⁻¹. No mode elsewhere is higher.", "On the zone's boundary, where a wave doubles the cell, the lowest mode at each point is 74i cm⁻¹ at q = (1/2, 0, 1/2), 73i cm⁻¹ at q = (0, 0, 1), 33 cm⁻¹ at q = (1/2, 1/2, 0) and 36 cm⁻¹ at q = (0, 1/2, 1/2). Here q is in the reciprocal axes of the conventional cell.", "The following don't count as values, since they need every mode to be real. With every imaginary mode, which is 2.4% of all, taken as a real one of the same size, the sums over the zone give a mean frequency of 108 cm⁻¹, a zero-point energy of 20.1 meV per atom, and at 298 K an entropy of 43.8 and a heat capacity of 24.3 J/(K·mol of atoms).", "For this check both codes moved the atoms by about 0.025 Å, and not the first run's 0.003, so our test by energy that the electrons kept their state is looser. VASP's energy at rest isn't tested, since the codes' energies can't be compared.", "VASP repeated the forces on our DFT code's structure. VASP finds a mode of 75i cm⁻¹ at Γ, so it gives no value that needs every mode to be real."], "run_times": {"this_calculation": ["Our DFT code, r²SCAN+rVV10 single point, 8 runs (6 atoms, 128 k-points): 21 to 25 s each on 4 vCPUs (AMD EPYC), summing to 3.1 min.", "Our DFT code, r²SCAN+rVV10 single point, 23 runs (12 atoms, 64 k-points): 8 to 17 s each on 16 vCPUs (AMD EPYC), summing to 4.9 min.", "phonopy, phonon spectrum and thermal properties from given force constants (6 atoms): 2 s on 4 vCPUs (AMD EPYC)."]}}], "notes_on_the_results": {"notes": ["There are imaginary modes at 3 of the 5 wavevectors that were calculated. The lowest calculated mode is 77i cm⁻¹ at Γ. It has 65% of its kinetic energy on Se and 35% on Sn, and moves the atoms mostly along b. Se moves furthest. So the crystal would distort at 0 K, unless zero-point motion prevents it. Heat can make such a structure stable, which harmonic phonons can't show.", "The sums over the modes don't count as values, since they need every mode to be real. With every imaginary mode, which is 2.5% of all, taken as a real one of the same size, the sums over the zone give a mean frequency of 108 cm⁻¹, a zero-point energy of 20.0 meV per atom, and at 298 K an entropy of 43.9 and a heat capacity of 24.3 J/(K·mol of atoms)."]}, "run_times": {"this_property": ["Our DFT code, r²SCAN+rVV10 single point, 9 runs (6 atoms, 128 k-points): 12 to 23 s each on 4 vCPUs (AMD EPYC), summing to 3.1 min.", "Our DFT code, r²SCAN+rVV10 single point, 23 runs (12 atoms, 64 k-points): 8 to 14 s each on 16 vCPUs (AMD EPYC), summing to 4.8 min.", "Our DFT code, r²SCAN DFPT permittivity and Born charges with their ground state (6 atoms, 72 k-points, 243-point k-mesh for the density and further k-points of its own for the field's response): 3.2 min on 4 vCPUs (AMD EPYC).", "phonopy, phonon spectrum and thermal properties from given force constants (6 atoms): 2 s on 4 vCPUs (AMD EPYC).", "phonopy, phonon density of states from given force constants (6 atoms): 2 s on 4 vCPUs (AMD EPYC).", "phonopy, phonon dispersion from given force constants (6 atoms): 2 s on 4 vCPUs (AMD EPYC).", "Together these used 1.7 vCPU-hours."]}}